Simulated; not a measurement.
{"formula": "NpFe2Si2", "space_group": "I4/mmm", "property": "relaxed structure and formation energy", "method": {"name": "r²SCAN", "program": "dft", "known_error": "On compounds of Pa to Cm in our tests, with or without rVV10, it missed over 50 measured formation enthalpies by 0.07 to 0.08 eV per atom and 147 volumes by 2.2% on average."}, "notes": ["A learned potential took the relaxation's first steps, and DFT finished it. No distortion of lower symmetry was looked for, except any that an order of spins or orbitals brings, so the crystal may be unstable against one.", "The values with spin–orbit coupling rest on a further run, with no atom moved and the spins started along c. All the others leave it out. With Pa to Cm we haven't tested the coupling's effect on the formation energy, which can differ much between functionals.", "The hull is built from a list of measured and predicted phases of these elements, in the same method. Most of those were relaxed by a learned potential and then loosely by DFT, which in a few left the potential's cell as it was.", "In our tests the cohesive energies of 22 transition metals missed by 0.4 eV per atom on average, and a compound carries its elements' errors in proportion.", "In our tests the cohesive energies of Th to Cm missed by up to 1 eV per atom.", "The states at the Fermi level are averaged over about 0.1 eV.", "Our list of phases has no other structure of this formula, so none was compared.", "r²SCAN puts the magnetic metals Cr, Fe and Co too low in energy beside many of their compounds, so one that has been made can seem unstable, most of all where that element is among its competing phases. In our tests, the formation energies of CoSb, Co₂P, Zr₂Co, HfCo₂, FeGe, FeSi and Cr₃Si lay about 0.1 to 0.2 eV per atom above measured ones, but those of Pt's alloys with Cr or Fe (CrPt₃, FePt, FePt₃ and Fe₃Pt) lay about as far below.", "A partly filled 5f shell has several states in r²SCAN, and a calculation can end in one that is up to 0.1 eV per atom above the lowest, with another gap and another ranking of the magnetic orders. In our tests, r²SCAN's volumes for metals with moments on uranium, plutonium or americium ran from 6% too small to 15% too large.", "The moments on neptunium are the spins alone, without the orbital moment, which opposes the spin and is usually as large or larger. The real moments on neptunium, and their order, may be quite different, and in many such metals they vanish.", "Neptunium has no stable isotope, so this crystal is radioactive.", "DFT can miss strong correlation in the 5f bands of neptunium, so the real states at the Fermi level may be quite different.", "r²SCAN can give a metal moments that are too large, or that the real one lacks, and can choose the wrong order."], "caution": "Some of these results are doubtful; see the notes after them.", "structure": {"cell": {"a": 4.006, "c": 9.79}, "sites": [["Np", "2a", 0, 0, 0], ["Fe", "4d", 0, 0.5, 0.25], ["Si", "4e", 0, 0, 0.3745]], "relaxed_in": "r²SCAN", "before_relaxation": {"source": "a calculated one from the Materials Project", "left_out_as_compressed": true, "compared_with": "the relaxed cell, which is over 3% larger"}}, "values": {"formation_energy_eV_per_atom": -0.447, "energy_above_hull_meV_per_atom": 0, "cohesive_energy_eV_per_atom": 5.05, "band_gap_eV": 0.0, "states_at_fermi_level_per_eV_per_atom": 0.44, "unenhanced_sommerfeld_coefficient_mJ_per_K2_per_mol_of_atoms": 1.05, "density_g_per_cm3": 8.56, "volume_Å3_per_atom": 15.71, "magnetic_order": "antiferromagnetic", "kind_of_order_is_decided_in_this_method": true, "net_moment_μB_per_formula_unit": 0.0, "formation_energy_with_spin_orbit_eV_per_atom": -0.434, "band_gap_with_spin_orbit_eV": 0.0, "states_at_fermi_level_with_spin_orbit_per_eV_per_atom": 0.54, "dimensions_of_bonding": 3, "is_polar": false, "nearest_neighbours_Å": {"Fe–Si": 2.34, "Np–Si": 3.09}, "neighbours": {"Np": "8 Si at 3.09 Å and 8 Fe at 3.16 Å [2 more Si at 3.67 Å]", "Fe": "4 Si at 2.34 Å, 4 Fe at 2.83 Å and 4 Np at 3.16 Å", "Si": "4 Fe at 2.34 Å, 1 Si at 2.46 Å and 4 Np at 3.09 Å [1 more Np at 3.67 Å]"}, "lowest_mixture_of_other_formulas": [{"formula": "NpFeSi2", "space_group": "P2_1/m", "share_of_atoms": 0.533, "formation_energy_eV_per_atom": -0.521, "structure_is_from": "Alexandria"}, {"formula": "Fe3Si", "space_group": "Pm-3n", "share_of_atoms": 0.267, "formation_energy_eV_per_atom": -0.217, "structure_is_from": "our own calculations"}, {"formula": "NpFeSi", "space_group": "Pnma", "share_of_atoms": 0.2, "formation_energy_eV_per_atom": -0.437, "structure_is_by_analogy": true}], "energy_above_that_mixture_meV_per_atom": -23}, "notes_on_the_results": {"notes": ["The formation energy is relative to α-Np, ferromagnetic bcc Fe and diamond Si.", "The Fe₃Si in the mixture lies 15 meV per atom below a measured form, which is in space group Fm-3m (COD 9015475).", "The relaxed crystal is itself among the listed phases, one from the Materials Project, and the Materials Project or the COD lists a sample in its space group.", "In its magnetic order, a distortion strains the crystal by up to 1.3% and shifts atoms by up to 0.02 Å, which is averaged out in the structure that is given."]}, "run_times": {"relaxation_and_ground_state": ["r²SCAN single point, 21 runs (spin-polarised): from 16 s (5 atoms, 600 k-points, light settings) to 4.4 min (10 atoms, 300 k-points, light settings) on 4 vCPUs (AMD EPYC), summing to 19 min.", "r²SCAN single point, 9 runs (10 atoms, spin-polarised): from 24 s (288 k-points, light settings) to 89 s (675 k-points) on 16 vCPUs (AMD EPYC), summing to 6.5 min.", "r²SCAN relaxation, 5 runs (5 atoms, 512 k-points, spin-polarised): from 74 s (6 steps) to 2.4 min (9 steps) on 4 vCPUs (AMD EPYC), summing to 8.5 min.", "r²SCAN relaxation, 9 runs (spin-polarised): from 35 s (10 atoms, 252 k-points, 3 steps) to 20 min (10 atoms, 240 k-points, 23 steps) on 16 vCPUs (AMD EPYC), summing to 41 min.", "r²SCAN relaxation, with its SCF unconverged (10 atoms, 240 k-points, spin-polarised, 15 steps): 5.4 min on 16 vCPUs (AMD EPYC).", "r²SCAN single point with band energies (10 atoms, 576 k-points, bands at 415 k-points, spin-polarised): 99 s on 16 vCPUs (AMD EPYC).", "r²SCAN single point with density of states (10 atoms, 5×5×5 k-mesh, 10×10×10 k-mesh for the density of states, spin-polarised): 63 s on 16 vCPUs (AMD EPYC).", "r²SCAN+SOC single point with density of states (10 atoms, 5×5×5 k-mesh, 10×10×10 k-mesh for the density of states): 4.5 min on 16 vCPUs (AMD EPYC).", "Together these used 18 vCPU-hours."]}}